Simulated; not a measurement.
{"film": "amorphous In–Sn oxide (In:Sn = 9:1)", "defect": "one added H", "series": "Added H atoms in amorphous In–Sn oxide (In:Sn = 9:1), from site to site", "method": "Plane-wave PAW DFT in our DFT code, at the one k-point (¼, ¼, ¼) and at the film's own fixed lattice. r²SCAN found the structures, with the middle of a smooth cutoff at 330 eV in the searches and then at 540 eV. HSE06, DD-PBE0 and HISS are single points at those structures, at 510 eV. DD-PBE0 has 1/ε∞ = 0.242 of exact exchange, by the film's calculated ε∞, and HISS is a double range-separated hybrid. An even number of electrons was relaxed without spin, and then tested for a lower magnetic state in r²SCAN, but in the hybrids only at saddles with a narrow gap. \"HSE06, relaxed\" is no single point, but has each structure converged again in HSE06. At each charge DFT relaxed starting structures about the site, and for a full shell that stayed there a learned potential proposed more. The lowest form at the site was taken, which needn't be the lowest in the cell. Where hops were searched, it then settled, step by step, into any lower minimum that it reaches with its electrons kept, either over less than 0.2 eV or, if that minimum is no hop away, by a way no higher than its lowest hop. Values are for the settled form unless they say otherwise. H was searched throughout one sphere, of radius 3.5 Å about an O, so its forms lie at different places. At +1 it's a hydroxyl. At −1 it was searched as H⁻ on metal, and separately as a hydroxyl beside two electrons that metals trap within 4.2 Å of the H, and a level takes the lower of those in each method unless it says otherwise. That second search mostly began by drawing two metals together as the O between them made way, or by making room for a lone pair on any Sn, Sb or Ge. It had no learned potential, hops or settling, so how fast its form arises is unknown, and charge 0 wasn't started from it. A formation energy has the Fermi level at the conduction edge, counts O from ½O₂ and H from ½H₂ at rest, and has Kumagai and Oba's correction for a charge's images. A level (q/q′) is the Fermi level at which those charges tie. Levels are counted from the same method's conduction edge in the perfect cell, with its atoms at rest, so a negative one is in the gap and a positive one in the band. That edge is at Γ, from a 2×2×2 mesh. Electrons that spread over more than a quarter of the atoms are the band's, and give no value. Atoms' shares and charges, lengths and harmonic wavenumbers are r²SCAN's. A free energy adds the ideal gas and three modes for each atom that comes or goes, and no other change in the film's vibrations or edges. To see whether the glass itself had relaxed, each full shell's form was undone, with any missing O put back in the best of up to 25 holes. A form one hop away wasn't, and may include such a gain. It's the end of one of the lowest few hops, and others may end lower. A metal counts as bonded to O and to H within 2.65 and 2.45 Å for In and 2.6 and 2.35 Å for Sn. A bond to O is broken or made if it passes that by 0.15 Å on both sides. Coordinates are in Å from the O, the vacant site, the H or the middle of two H.", "film's_making": "The film is modelled by 6 cubic and periodic cells of 153 atoms, with no surface and no hydrogen of their own. They're fully oxidised (In at +3, Sn at +4), so no cation dopes them, and they have no carriers. A learned potential cooled each from a melt, at 30 K/ps from 1,900 to 700 K, at no pressure. Its cations began mixed at random, and cells so small can't show whether they would separate. 6 more of this film's cells were dropped for beginning to crystallise. r²SCAN relaxed the cells to zero pressure, though a cube keeps a shear stress, mostly of 1 to 2 GPa, and aged them: it put a vacancy (neutral, and +2) or a proton at each O, or a hydride beside each metal atom, relaxed, undid that and relaxed again, and kept forms that were over 0.04 eV lower with no O–O or metal–metal bond. A wider search can still find lower ones. A sputtered or ALD film isn't made so, and its structure may differ.", "known_errors": "A random sample of defects was repeated, across some tens of amorphous oxides of In or Sn with various other cations. At the same structures, 34 r²SCAN levels differed in VASP by 0.03 eV, and 70 formation energies by 0.05 (root mean squares; 2 and 4% of the gap). From each method's conduction edge, 136 levels lay on average 0.53 eV higher in r²SCAN than in the RPA with G₀W₀'s edge, and 0.38 higher in HSE06 (20 and 14% of G₀W₀'s gap). DD-PBE0's and HISS's differed from the RPA's by 2 and 4% of it (root mean squares), though their gaps are 19 and 23% wider. None of those was a one-electron level, or that of a hydroxyl's own search. At 16 sites in ten oxides with other cations than In, Ga and Zn, about 50% more starts were added to r²SCAN's search for a hydroxyl at −1. Fourteen kept their energy within 0.05 eV. One came out 0.09 eV higher, and one 0.74 lower, which lowers its level by about a third of r²SCAN's gap. The following tests are of the same methods in amorphous In–Ga–Zn oxides. At 34 sites r²SCAN's search was repeated with twice the effort and another seed. Of their 60 forms, 49 kept their energy within 0.05 eV. Seven came out lower, by up to 0.4 eV (about 30% of r²SCAN's gap), and four higher, by up to 0.75. Forms in five compositions were relaxed again in cells eight times as large, in r²SCAN at the lower cutoff and with no new search. Some bare vacancies then gave their electrons to the band, and fell by 0.4 to 1.5 eV (30% of r²SCAN's gap or more), so the small cell can hold forms that a film wouldn't. They were all three neutral ones whose filled level lay within 0.3 eV of the conduction edge, three of 13 from there to 0.7, and seven of nine at +1 within 0.6, but none of 13 deeper forms. With electrons kept at the defect, 39 levels moved by 0.05 eV (root mean square; 4% of that gap), and 81 formation energies by 0.06, but 20 others, in which more than five atoms move over 0.5 Å, by 0.18 (15%). Those tests were made before the hydroxyl was searched at −1. With about twice the starts its energy stayed within 0.05 eV at 17 of 24 sites, fell at six, by up to 0.3 eV (about 25% of r²SCAN's gap), and rose at one, by 0.4. A site then also starts from the whole cell's other minima, which lowered about one in eight, by a median of 0.3 eV and up to 1.2. Others may be missed by as much. In cells eight times as large, 20 forms with two electrons trapped beside one H were relaxed again too. Five of the nine whose filled level lay over r²SCAN's conduction edge or within 0.3 eV of it gave them to the band, but none of 11 deeper ones. With their electrons kept, their levels moved by 0.05 eV (root mean square; 3% of r²SCAN's gap). With the hydroxyl, 13 r²SCAN levels differed in VASP by 0.02 eV (2% of the gap), and 11 lay on average 0.57 eV over the RPA's, HSE06's 0.36 over, DD-PBE0's 0.04 under and HISS's 0.06 over (19, 12, 1 and 2% of G₀W₀'s gap). The correction for images puts its whole charge at the H, which by a model of two point charges lowers its level by about 0.02 eV.", "lab_check": "Nothing that this method gives for defects in this film has been checked against measurements. Against six measured amorphous oxides with Sn or Mg, HSE06's gaps were on average 31% too narrow, and HISS's and DD-PBE0's 12 and 15% off (root mean squares). What follows is of the same method in oxides of In, Ga and Zn alone. We found no measured thermodynamic level or formation energy of this defect in an amorphous film, so those and their trends with composition are unchecked. r²SCAN and HSE06 make H a shallow donor in crystalline ZnO, In₂O₃ and β-Ga₂O₃, as H or muonium is observed to be, while DD-PBE0 and HISS put its (+1/−1) level 0.3 eV under β-Ga₂O₃'s conduction edge. In dense amorphous InGaZnO₄ each method makes the lowest H⁺ stabler than the lowest H⁻ up to the conduction edge, in all eight cells, and in HSE06 no neutral atom was stable at any of 58 sites, as measured carriers and muons imply. A hydroxyl beside two trapped electrons, which was searched after that check, is stabler than the cell's lowest H⁺ at the edge in one of them in DD-PBE0 and HISS, and in none in r²SCAN or HSE06. With no bar set, H⁻'s filled level there (at the 50 or so sites where it stood out from the valence band) was on average 27% shallower in HSE06 than a measured state that grows with H but may be OH's, and 3 to 6% deeper in HISS and DD-PBE0. Five of hydrogen's harmonic wavenumbers in crystalline ZnO and In₂O₃ were 5.3% from measured ones in r²SCAN (root mean square, with the stretches' anharmonicity taken out), which just misses our bar of 5%. HSE06's gap of amorphous InGaZnO₄ is 21% under measured ones, and DD-PBE0's and HISS's are 8 to 9% over.", "cell": {"atoms": "In54 Sn6 O93", "side_Å": 12.66, "film's_density_g/cm³": 6.94}, "site": "cell 3, site 134, an O that was chosen at random, apart from its cell's others", "cell's_gap_eV": {"HSE06": 2.1, "DD-PBE0": 2.72, "HISS": 3.06, "HSE06, relaxed": 2.2}, "calculated_static_permittivity_in_the_correction": 17.5, "charges": [{"charge": "+1", "starting_structures": "55, of which 17 went to another place or bonding", "hydrogen_is": "a hydroxyl", "hydrogen": [{"nearest_O_Å": 0.972, "next_O_Å": 2.53, "between_those_O_Å": 2.8, "nearest_O's_metals": "Sn at 2.09 Å (6 O), In at 2.47 Å (6 O)", "Bader_charge_e": 0.59}], "from_the_chosen_site_Å": 3.19, "film's_change": {"furthest_move": "O by 0.61 Å", "move_over_0.5_Å": "3 O and 1 In", "bonds_broken": "3 In–O", "bonds_made": "4 In–O"}, "H's_wavenumbers_cm⁻¹": [3658, 968, 565], "formation_energy_eV": {"HSE06": -1.13, "DD-PBE0": -0.86, "HISS": -0.7, "HSE06, relaxed": -1.07}, "of_which_the_images'_correction_in_r²SCAN_eV": 0.12}, {"charge": "0", "searched_without": "any start from the hydroxyl beside trapped electrons, which with one electron may be a form too, and the lowest", "starting_structures": "2, of which 2 gave electrons to the conduction band", "no_form": "r²SCAN found none here, and the hybrids weren't tried."}, {"charge": "−1", "starting_structures": "45, of which 3 went to another place or bonding and 18 gave electrons to the conduction band", "hydrogen_is": "H on metal", "hydrogen": [{"nearest_O_Å": 2.498, "its_metals": "In at 1.89 Å (5 O), In at 2.17 Å (6 O)", "Bader_charge_e": -0.47}], "from_the_chosen_site_Å": 3.2, "film's_change": {"furthest_move": "In by 1.08 Å", "move_over_0.5_Å": "4 In and 9 O", "bonds_broken": "6 In–O", "bonds_made": "11 In–O"}, "H's_wavenumbers_cm⁻¹": [1300, 883, 522], "highest_filled_Kohn–Sham_level_with_over_8%_on_H,_where_near_or_over_the_valence_edge_eV": {"r²SCAN": -0.91, "HSE06": -1.72, "DD-PBE0": -2.33, "HISS": -2.55, "HSE06, relaxed": -1.68}, "formation_energy_eV": {"r²SCAN": 1.45, "HSE06": 1.51, "DD-PBE0": 1.22, "HISS": 1.2, "HSE06, relaxed": 1.47}, "of_which_the_images'_correction_in_r²SCAN_eV": 0.02}, {"charge": "−1", "starting_structures": "104, of which 6 went to another place or bonding, 88 gave electrons to the conduction band and 6 trapped their charge elsewhere in the film. The structure given was relaxed from a minimum of another search in this cell", "hydrogen_is": "a hydroxyl", "hydrogen": [{"nearest_O_Å": 0.992, "next_O_Å": 1.72, "between_those_O_Å": 2.66, "nearest_O's_metals": "In at 2.12 Å (6 O), In at 2.18 Å (4 O), In at 2.38 Å (6 O)", "Bader_charge_e": 0.61}], "trapped_electrons": {"of_the_highest_filled_level": "In with 4 O has 28% (and gains 0.88 e), In with 5 O has 7% (and gains 0.17 e)", "closest_of_those_metals": "In–In at 3.05 Å, against 3.24 in the perfect film"}, "from_the_chosen_site_Å": 3.15, "film's_change": {"furthest_move": "O by 2.83 Å", "move_over_0.5_Å": "6 O and 3 In", "bonds_broken": "10 In–O", "bonds_made": "10 In–O"}, "H's_wavenumbers_cm⁻¹": [3193, 1174, 830], "trapped_electrons'_Kohn–Sham_level_eV": {"r²SCAN": -0.28, "HSE06": -0.79, "DD-PBE0": -1.38, "HISS": -1.32, "HSE06, relaxed": -0.84}, "of_which_the_images'_correction_in_r²SCAN_eV": 0.03, "relaxed_at_+1,_in_r²SCAN_at_the_lower_cutoff": {"over_the_form_given_at_+1_eV": 2.64, "film's_furthest_atom_from_its_first_place_Å": 2.86}}], "level_(+1/−1)_from_the_conduction_edge_eV": {"r²SCAN": 1.37, "HSE06": 1.32, "DD-PBE0": 1.04, "HISS": 0.92, "HSE06, relaxed": 1.27}, "that_level_with_each_form_at_−1_eV": {"searched as H⁻ on metal": {"r²SCAN": 1.37, "HSE06": 1.32, "DD-PBE0": 1.04, "HISS": 0.95, "HSE06, relaxed": 1.27}, "searched as a hydroxyl beside two trapped electrons": {"r²SCAN": 1.56, "HSE06": 1.34, "DD-PBE0": 1.07, "HISS": 0.92, "HSE06, relaxed": 1.3}}, "stable_charge_at_the_conduction_edge,_before_any_hop": {"r²SCAN": "+1", "HSE06": "+1", "DD-PBE0": "+1", "HISS": "+1", "HSE06, relaxed": "+1"}, "those_methods_agree_on_it": true, "notes": ["In the second form at −1, in r²SCAN, the highest filled level lies over the conduction edge or within 0.3 eV of it, so in a larger cell the band may take its electrons.", "In the second form at −1, a start whose charge was trapped further off, and so doesn't count as this defect's, lay 1.1 eV lower in the search.", "In the second form at −1, the film doesn't go back once the defect is undone, but in r²SCAN stays 2.23 eV over where it began.", "The second search at −1 passed over 1 of its lowest minima, as undoing such a one left the glass itself lower."], "note_on_the_runs": "A run of rough relaxations has up to four, with the time of all and the steps of the longest.", "run_times": ["rough r²SCAN relaxations of a search, in our DFT code, 63 runs (153 to 154 atoms): 92 to 2,275 s each on 4 vCPUs (AMD EPYC, Intel Xeon).", "relaxations with a learned potential, and not DFT, 2 runs (154 atoms): 7 to 8 s each on one shared H100.", "r²SCAN relaxation and single point, in our DFT code, 7 runs (153 to 154 atoms): 162 to 318 s each on 8 vCPUs (AMD EPYC, Intel Xeon).", "single points in HSE06, DD-PBE0, HISS, with the search for lower states, in our DFT code, 4 runs (153 to 154 atoms): 38 to 61 s each on one H100.", "HSE06 relaxation and single point, in our DFT code, 4 runs (153 to 154 atoms): 21 to 28 s each on one H100.", "r²SCAN force constants by finite differences, in our DFT code, 3 runs (154 atoms): 295 to 441 s each on 8 vCPUs (AMD EPYC, Intel Xeon).", "the molecule H₂ in each method, in our DFT code (2 atoms): 97 s on 8 vCPUs (AMD EPYC).", "single points in r²SCAN, HSE06, DD-PBE0, HISS, with the search for lower states, in our DFT code (153 atoms): 149 s on one H100.", "single points in HSE06, with the search for lower states, in our DFT code (153 atoms): 39 s on one H100."]}